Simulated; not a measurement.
{"formula": "La2MoO6", "space_group": "I4_1/acd", "property": "point defect", "of": {"defect": "F on O's site", "site": ["O", "16e", 0.2439, 0, 0.25]}, "method": {"name": "r²SCAN supercell at one k-point, searched from several starting structures in PBEsol, corrected for its size, and set against HSE06's band edges", "program": "VASP 6.6.1, with our DFT code for the band edges and the permittivity, and pydefect 0.10.1 for the correction", "known_error": "Twenty donors' levels were 0.15 eV from measured ones on average, but the seven deeper than 0.1 eV were 0.4 off and the worst 1.4; formation energies were 0.5 eV off for Schottky and Frenkel pairs, nearly all in halides, and a like calculation of neutral oxygen vacancies was 0.8 eV off."}, "notes": ["Charges from +1 to −1 were calculated, in a supercell of 144 atoms whose images lie 11.6 Å apart. There, at one mean-value k-point, away from Γ, VASP relaxed nine defect structures with PBEsol, and then, with r²SCAN, the best at each charge that the defect held. A relaxation stops, often at its first step in the second functional, once it is predicted to gain under 4 meV more in the first or 8 meV in the second, and that gain is counted. One that runs out of steps may have up to 50 meV left. The size correction (after Kumagai and Oba) uses a static permittivity of 13.6 to 15.5 by axis. Of two sites it is on the one that is lowest at a charge of +1, by 1.06 eV in PBEsol. Its other charges were started only there, and on another site its levels may differ.", "Only the nearest neighbours are listed, so longer bonds may be left out. In such a compound of Mo, HSE06's gap may be too wide as well as too narrow, and the levels' depths err with it. The edges' error also passes into the formation energies of charged states, and of those with a shallow or localised carrier.", "The remaining notes are on the crystal's structure and ground state.", "In a wide-gap oxide of Ti, V, Nb, Ta, Mo or W, the gap in r²SCAN is typically 0 to 15% below the measured edge of absorption, by our tests."], "caution": "Some of these results are doubtful; see the notes after them.", "structure": {"origin_choice": 2, "cell": {"a": 5.8, "c": 32.116}, "sites": [["La", "16d", 0, 0.25, 0.0385], ["Mo", "8a", 0, 0.25, 0.375], ["O", "16e", 0.2439, 0, 0.25], ["O", "32g", 0.1667, 0.0816, 0.8398]], "relaxed_in": "r²SCAN", "starting_structure": "a calculated one from the Materials Project"}, "values": {"host_band_gap_eV": 4.0, "stable_charges": [1], "further_charges_may_be_stable": true, "transition_levels": [], "formation_energy_with_fermi_level_at_valence_band_top_eV": {"+1": -2.94}, "formation_energy_with_fermi_level_in_mid_gap_eV": -0.94, "growth_for_these_energies": {"favours_the_defect": "most", "chemical_potentials_from_elements_at_0_K_eV": {"F": -4.22, "O": -2.88}, "in_equilibrium_with": ["solid LaF₃ from the Materials Project", "solid LaOF from the Materials Project", "solid LaMo₅O₈ from the Materials Project"]}}, "ground_state": {"method": "r²SCAN", "program": "our DFT code", "energy_above_hull_meV_per_atom": 0, "magnetic_order": "none"}, "notes_on_the_results": {"notes": ["Aligned by the mean electrostatic potential, HSE06's valence-band top lies 0.62 eV below r²SCAN's, and its conduction-band bottom 0.33 eV above r²SCAN's, whose gap is 3.05 eV with the supercell's settings. Unless it is said below, a deep level stays put while those edges move, so its depth changes by that edge's shift.", "It isn't known whether the defect can turn negative.", "At a charge of +1, it has 4 La at 2.50 to 2.55 Å and 6 O at 2.84 to 2.90 Å, where O had 4 La at 2.37 to 2.42 Å and 6 O at 2.90 to 2.97 Å. At a charge of 0 the defect has the localised electron. 68% of its orbital is on one Mo, with 26% in all on four O nearby. The Mo's 4 bonds to O, of 1.78 Å, lengthen by 0.07 Å.", "The following capture's numbers are only for information, and aren't settled, since the energy of one of its two charges isn't. At a charge of 0 the defect can capture a hole from the valence-band top, which frees 3.08 eV. The atoms then move, by 2.5 amu^½ Å in mass-weighted distance, and give 0.90 eV to phonons, so the emission peaks at 2.18 eV. Of that relaxation, 0.22 eV is the correction for the cell's size, mostly for the ions' polarisation beyond it. The motion and its forces are only those within the cell. By the forces that set off that motion, the phonons' mean energy is 78 meV, and so the Huang–Rhys factor is 12. That makes the band 0.62 eV wide at half its height in the cold, and 0.65 eV at 300 K. The two states' parabolas cross 1.3 eV up, which is the classical barrier to capture without light. Any error in HSE06's gap passes into these energies.", "At a charge of −1 the extra electrons spread widely from each of the search's usual starting structures that settled in PBEsol, whose conduction band lies too low. So three distorted starting structures were relaxed again at a k-point where that band lies 0.16 eV higher. None gave a settled structure with those electrons localised in the gap. A DX centre isn't ruled out.", "An electron traps itself beside it by 0.92 eV, and in the perfect crystal by 0.80 eV, so the defect hardly binds it, and the energy and levels at a charge of 0 aren't counted.", "These numbers aren't settled, and are only for information. With the Fermi level at the valence-band top, the formation energy came out at 0.15 eV at a charge of 0. A localised carrier's energy is from an orbital of the distorted cell without it, and moves with its band edge from r²SCAN to HSE06. Counted from the valence-band top, the runs put the level (+1/0) at 3.08 eV.", "F₂ and O₂ are taken as no richer than at 1000 K and 1 bar, and all else is at 0 K. With the Fermi level less than 2.94 eV above the valence-band top its energy is below zero, so it would form until it had pushed the Fermi level back."]}, "run_times": {"this_property": ["Our DFT code, r²SCAN single point (36 atoms, 25 k-points): 23 s on 4 vCPUs (AMD EPYC).", "Our DFT code, HSE06 single point with band energies (36 atoms, 25 k-points, bands at 3 k-points): 5.9 min on 16 vCPUs (AMD EPYC).", "Our DFT code, r²SCAN single point with band energies (36 atoms, 49 k-points, bands at 4 k-points): 15 s on 16 vCPUs (AMD EPYC).", "Our DFT code, r²SCAN DFPT Γ-point phonons, permittivity and Born charges with their ground state (36 atoms, 25 k-points, further k-points of its own for the field's response): 2.3 min on 16 vCPUs (AMD EPYC).", "pydefect, finite-size charge corrections, 11 runs: 3 to 4 s each on 4 vCPUs, summing to 35 s.", "Its runs, timed or not, include those on the perfect crystal, and any on an element, but not those behind its hull of competing phases."]}}